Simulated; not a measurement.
{"material": "amorphous B₀.₆Y₀.₄O₁.₅ on 4H-SiC", "family": "amorphous insulators on GaN and silicon carbide", "design": {"channel": "4H-SiC", "host": "B", "guest": "Y", "share": 0.4, "nitrogen": 0}, "what": "one periodic stack of amorphous B₀.₆Y₀.₄O₁.₅ and 4H-SiC(0001), with two interfaces", "formula": "Y17B25C120H24O75Si120", "method": "Quenched from the melt with the learned potential PET-MAD, and partly relaxed in r²SCAN with the channel's inner planes held. The barriers use this stack's line-up, HSE06 edges for the channel, and dielectric-dependent PBE0 edges for the vibrating glass. The channel is two mirrored halves, whose backs are capped with hydrogen and face each other across a gap.", "check_against_measurements": {"summary": "Barriers for holes were compared with 18 photoemission values from three groups, mostly of simple oxides on GaN. A change of insulator within one group's values was 0.63 eV off, against 1.03 eV for predicting no change, but among the metal oxides alone it was hardly better than predicting no change. Barriers for electrons failed the same check (1.6 eV off, no better than no change), and oxynitrides, the interface's own dipole and the other properties are unchecked.", "properties": {"barrier for holes": {"bar": "missed, with an error in a change of 0.63 eV, where 0.5 was allowed and predicting no change gives 1.03", "least_change_taken_as_resolved": "0.65 eV"}}, "failed": {"barrier for electrons": "an error in a change of 1.63 eV, against a bar of 0.50 and 1.60 for predicting no change"}}, "known_limit": "Against 12 measured cases on GaN and SiC, ten of this method's conduction edges were within about 0.8 eV, as often high as low. MgO's was about 3 eV too low, and that of an oxide of Al and Ti 1.5 eV too high. So a change in the barrier for electrons between insulators was no better than predicting none.", "caveats": ["By our own rule, a cell is partly crystallised if its cations' strongest Bragg peak is over half a perfect crystal's. Glassy ones have 0.15 to 0.4 of it, and some lie between.", "The hybrid's gaps of these glasses can miss those of real films by about 2 eV either way. Silica's is 9.9 eV against a measured 8.9 (Afanas'ev and Stesmans, 2000), and MgO's barriers on GaN are 2.3 eV for holes and 0.1 for electrons, against a measured 1.2 and 2.8 (Supardan and colleagues, 2019)."], "quench_ps": 13.8, "partly_crystallised": false, "strongest_bragg_peak_of_the_cations": 0.164, "barriers_ev": {"electrons": 2.035, "holes": 2.578}, "r2scan_gap_at_one_k_point_ev": 2.936, "largest_force_left_ev_angstrom": 0.111, "structure_from_learned_potential": {"lattice_angstrom": [[9.228, 5.328, 0.0], [-9.228, 5.328, 0.0], [0.0, 0.0, 44.977]], "sites_fractional": [["Si", 0.0043, 0.5009, 0.6084], ["Si", 0.1635, 0.8361, 0.6076], ["Si", 0.9994, 0.9955, 0.6092], ["Si", 0.1697, 0.3319, 0.6095], ["Si", 0.3264, 0.6667, 0.6103], ["Si", 0.3339, 0.1712, 0.6094], ["Si", 0.495, 0.4957, 0.6084], ["Si", 0.6669, 0.8316, 0.6127], ["Si", 0.4992, 0.0006, 0.6121], ["Si", 0.6705, 0.3337, 0.608], ["Si", 0.8282, 0.6576, 0.6077], ["Si", 0.8362, 0.1673, 0.6099], ["C", 0.166, 0.6702, 0.5946], ["C", 0.3336, 0.0027, 0.5962], ["C", 0.1647, 0.1638, 0.5949], ["C", 0.332, 0.5023, 0.5953], ["C", 0.4992, 0.8321, 0.5979], ["C", 0.5019, 0.3335, 0.5947], ["C", 0.6635, 0.6644, 0.5963], ["C", 0.8323, 0.9965, 0.5965], ["C", 0.6663, 0.1647, 0.596], ["C", 0.8367, 0.4979, 0.5941], ["C", 0.9942, 0.8281, 0.5946], ["C", 0.0036, 0.334, 0.5957], ["Si", 0.1668, 0.6674, 0.5529], ["Si", 0.334, 0.001, 0.5537], ["Si", 0.1659, 0.166, 0.5533], ["Si", 0.333, 0.5009, 0.5534], ["Si", 0.5001, 0.8331, 0.5546], ["Si", 0.5002, 0.3331, 0.553], ["Si", 0.6657, 0.6667, 0.5537], ["Si", 0.8328, 0.999, 0.554], ["Si", 0.6661, 0.1658, 0.5538], ["Si", 0.8342, 0.4996, 0.5526], ["Si", 0.9987, 0.8323, 0.5528], ["Si", 0.0008, 0.3333, 0.5535], ["C", 0.1667, 0.5, 0.5394], ["C", 0.3333, 0.8333, 0.5394], ["C", 0.1667, 1.0, 0.5394], ["C", 0.3333, 0.3333, 0.5394], ["C", 0.5, 0.6667, 0.5394], ["C", 0.5, 0.1667, 0.5394], ["C", 0.6667, 0.5, 0.5394], ["C", 0.8333, 0.8333, 0.5394], ["C", 0.6667, 1.0, 0.5394], ["C", 0.8333, 0.3333, 0.5394], ["C", 0.0, 0.6667, 0.5394], ["C", 0.0, 0.1667, 0.5394], ["Si", 0.1667, 0.5, 0.4973], ["Si", 0.3333, 0.8333, 0.4973], ["Si", 0.1667, 1.0, 0.4973], ["Si", 0.3333, 0.3333, 0.4973], ["Si", 0.5, 0.6667, 0.4973], ["Si", 0.5, 0.1667, 0.4973], ["Si", 0.6667, 0.5, 0.4973], ["Si", 0.8333, 0.8333, 0.4973], ["Si", 0.6667, 1.0, 0.4973], ["Si", 0.8333, 0.3333, 0.4973], ["Si", 0.0, 0.6667, 0.4973], ["Si", 0.0, 0.1667, 0.4973], ["C", 0.1667, 0.6667, 0.4833], ["C", 0.3333, 0.0, 0.4833], ["C", 0.1667, 0.1667, 0.4833], ["C", 0.3333, 0.5, 0.4833], ["C", 0.5, 0.8333, 0.4833], ["C", 0.5, 0.3333, 0.4833], ["C", 0.6667, 0.6667, 0.4833], ["C", 0.8333, 0.0, 0.4833], ["C", 0.6667, 0.1667, 0.4833], ["C", 0.8333, 0.5, 0.4833], ["C", 0.0, 0.8333, 0.4833], ["C", 0.0, 0.3333, 0.4833], ["Si", 0.1667, 0.6667, 0.4413], ["Si", 0.3333, 0.0, 0.4413], ["Si", 0.1667, 0.1667, 0.4413], ["Si", 0.3333, 0.5, 0.4413], ["Si", 0.5, 0.8333, 0.4413], ["Si", 0.5, 0.3333, 0.4413], ["Si", 0.6667, 0.6667, 0.4413], ["Si", 0.8333, 0.0, 0.4413], ["Si", 0.6667, 0.1667, 0.4413], ["Si", 0.8333, 0.5, 0.4413], ["Si", 0.0, 0.8333, 0.4413], ["Si", 0.0, 0.3333, 0.4413], ["C", 1.0, 0.5, 0.4275], ["C", 0.1667, 0.8333, 0.4275], ["C", 0.0, 0.0, 0.4275], ["C", 0.1667, 0.3333, 0.4275], ["C", 0.3333, 0.6667, 0.4275], ["C", 0.3333, 0.1667, 0.4275], ["C", 0.5, 0.5, 0.4275], ["C", 0.6667, 0.8333, 0.4275], ["C", 0.5, 1.0, 0.4275], ["C", 0.6667, 0.3333, 0.4275], ["C", 0.8333, 0.6667, 0.4275], ["C", 0.8333, 0.1667, 0.4275], ["Si", 1.0, 0.5, 0.3854], ["Si", 0.1667, 0.8333, 0.3854], ["Si", 0.0, 0.0, 0.3854], ["Si", 0.1667, 0.3333, 0.3854], ["Si", 0.3333, 0.6667, 0.3854], ["Si", 0.3333, 0.1667, 0.3854], ["Si", 0.5, 0.5, 0.3854], ["Si", 0.6667, 0.8333, 0.3854], ["Si", 0.5, 1.0, 0.3854], ["Si", 0.6667, 0.3333, 0.3854], ["Si", 0.8333, 0.6667, 0.3854], ["Si", 0.8333, 0.1667, 0.3854], ["C", 0.1667, 0.6667, 0.3713], ["C", 0.3333, 0.0, 0.3713], ["C", 0.1667, 0.1667, 0.3713], ["C", 0.3333, 0.5, 0.3713], ["C", 0.5, 0.8333, 0.3713], ["C", 0.5, 0.3333, 0.3713], ["C", 0.6667, 0.6667, 0.3713], ["C", 0.8333, 0.0, 0.3713], ["C", 0.6667, 0.1667, 0.3713], ["C", 0.8333, 0.5, 0.3713], ["C", 0.0, 0.8333, 0.3713], ["C", 0.0, 0.3333, 0.3713], ["H", 0.1667, 0.6667, 0.3476], ["H", 0.3333, 0.0, 0.3476], ["H", 0.1667, 0.1667, 0.3476], ["H", 0.3333, 0.5, 0.3476], ["H", 0.5, 0.8333, 0.3476], ["H", 0.5, 0.3333, 0.3476], ["H", 0.6667, 0.6667, 0.3476], ["H", 0.8333, 0.0, 0.3476], ["H", 0.6667, 0.1667, 0.3476], ["H", 0.8333, 0.5, 0.3476], ["H", 0.0, 0.8333, 0.3476], ["H", 0.0, 0.3333, 0.3476], ["Si", 0.9921, 0.4987, 0.9998], ["Si", 0.1644, 0.8416, 0.9999], ["Si", 0.0014, 0.0013, 0.9996], ["Si", 0.1645, 0.3373, 0.9984], ["Si", 0.3402, 0.6764, 0.9987], ["Si", 0.3382, 0.1719, 0.9985], ["Si", 0.5023, 0.5077, 0.0005], ["Si", 0.6656, 0.8416, 0.0008], ["Si", 0.4991, 0.0015, 0.0022], ["Si", 0.6663, 0.3365, 0.0017], ["Si", 0.831, 0.6685, 0.0005], ["Si", 0.8305, 0.1761, 0.9993], ["C", 0.1659, 0.6705, 0.0107], ["C", 0.3327, 0.0038, 0.0141], ["C", 0.1685, 0.1704, 0.0122], ["C", 0.3315, 0.5046, 0.0128], ["C", 0.5, 0.8365, 0.0159], ["C", 0.5001, 0.3378, 0.0141], ["C", 0.6684, 0.675, 0.0141], ["C", 0.8364, 0.008, 0.0122], ["C", 0.6645, 0.1687, 0.0152], ["C", 0.8315, 0.5038, 0.0154], ["C", 0.998, 0.8354, 0.0145], ["C", 0.9998, 0.3365, 0.014], ["Si", 0.1667, 0.6673, 0.0549], ["Si", 0.3331, 0.0009, 0.056], ["Si", 0.1672, 0.1676, 0.0552], ["Si", 0.3326, 0.5008, 0.0553], ["Si", 0.4998, 0.8332, 0.0568], ["Si", 0.4998, 0.3337, 0.0559], ["Si", 0.667, 0.6681, 0.056], ["Si", 0.8342, 0.0018, 0.0554], ["Si", 0.6665, 0.1669, 0.0565], ["Si", 0.833, 0.5007, 0.0565], ["Si", 0.9996, 0.8336, 0.0562], ["Si", 0.0001, 0.3336, 0.0558], ["C", 0.1667, 0.5, 0.0699], ["C", 0.3333, 0.8333, 0.0699], ["C", 0.1667, 1.0, 0.0699], ["C", 0.3333, 0.3333, 0.0699], ["C", 0.5, 0.6667, 0.0699], ["C", 0.5, 0.1667, 0.0699], ["C", 0.6667, 0.5, 0.0699], ["C", 0.8333, 0.8333, 0.0699], ["C", 0.6667, 1.0, 0.0699], ["C", 0.8333, 0.3333, 0.0699], ["C", 0.0, 0.6667, 0.0699], ["C", 0.0, 0.1667, 0.0699], ["Si", 0.1667, 0.5, 0.112], ["Si", 0.3333, 0.8333, 0.112], ["Si", 0.1667, 1.0, 0.112], ["Si", 0.3333, 0.3333, 0.112], ["Si", 0.5, 0.6667, 0.112], ["Si", 0.5, 0.1667, 0.112], ["Si", 0.6667, 0.5, 0.112], ["Si", 0.8333, 0.8333, 0.112], ["Si", 0.6667, 1.0, 0.112], ["Si", 0.8333, 0.3333, 0.112], ["Si", 0.0, 0.6667, 0.112], ["Si", 0.0, 0.1667, 0.112], ["C", 0.1667, 0.6667, 0.126], ["C", 0.3333, 0.0, 0.126], ["C", 0.1667, 0.1667, 0.126], ["C", 0.3333, 0.5, 0.126], ["C", 0.5, 0.8333, 0.126], ["C", 0.5, 0.3333, 0.126], ["C", 0.6667, 0.6667, 0.126], ["C", 0.8333, 0.0, 0.126], ["C", 0.6667, 0.1667, 0.126], ["C", 0.8333, 0.5, 0.126], ["C", 0.0, 0.8333, 0.126], ["C", 0.0, 0.3333, 0.126], ["Si", 0.1667, 0.6667, 0.168], ["Si", 0.3333, 0.0, 0.168], ["Si", 0.1667, 0.1667, 0.168], ["Si", 0.3333, 0.5, 0.168], ["Si", 0.5, 0.8333, 0.168], ["Si", 0.5, 0.3333, 0.168], ["Si", 0.6667, 0.6667, 0.168], ["Si", 0.8333, 0.0, 0.168], ["Si", 0.6667, 0.1667, 0.168], ["Si", 0.8333, 0.5, 0.168], ["Si", 0.0, 0.8333, 0.168], ["Si", 0.0, 0.3333, 0.168], ["C", 1.0, 0.5, 0.1818], ["C", 0.1667, 0.8333, 0.1818], ["C", 0.0, 0.0, 0.1818], ["C", 0.1667, 0.3333, 0.1818], ["C", 0.3333, 0.6667, 0.1818], ["C", 0.3333, 0.1667, 0.1818], ["C", 0.5, 0.5, 0.1818], ["C", 0.6667, 0.8333, 0.1818], ["C", 0.5, 1.0, 0.1818], ["C", 0.6667, 0.3333, 0.1818], ["C", 0.8333, 0.6667, 0.1818], ["C", 0.8333, 0.1667, 0.1818], ["Si", 1.0, 0.5, 0.2239], ["Si", 0.1667, 0.8333, 0.2239], ["Si", 0.0, 0.0, 0.2239], ["Si", 0.1667, 0.3333, 0.2239], ["Si", 0.3333, 0.6667, 0.2239], ["Si", 0.3333, 0.1667, 0.2239], ["Si", 0.5, 0.5, 0.2239], ["Si", 0.6667, 0.8333, 0.2239], ["Si", 0.5, 1.0, 0.2239], ["Si", 0.6667, 0.3333, 0.2239], ["Si", 0.8333, 0.6667, 0.2239], ["Si", 0.8333, 0.1667, 0.2239], ["C", 0.1667, 0.6667, 0.2379], ["C", 0.3333, 0.0, 0.2379], ["C", 0.1667, 0.1667, 0.2379], ["C", 0.3333, 0.5, 0.2379], ["C", 0.5, 0.8333, 0.2379], ["C", 0.5, 0.3333, 0.2379], ["C", 0.6667, 0.6667, 0.2379], ["C", 0.8333, 0.0, 0.2379], ["C", 0.6667, 0.1667, 0.2379], ["C", 0.8333, 0.5, 0.2379], ["C", 0.0, 0.8333, 0.2379], ["C", 0.0, 0.3333, 0.2379], ["H", 0.1667, 0.6667, 0.2617], ["H", 0.3333, 0.0, 0.2617], ["H", 0.1667, 0.1667, 0.2617], ["H", 0.3333, 0.5, 0.2617], ["H", 0.5, 0.8333, 0.2617], ["H", 0.5, 0.3333, 0.2617], ["H", 0.6667, 0.6667, 0.2617], ["H", 0.8333, 0.0, 0.2617], ["H", 0.6667, 0.1667, 0.2617], ["H", 0.8333, 0.5, 0.2617], ["H", 0.0, 0.8333, 0.2617], ["H", 0.0, 0.3333, 0.2617], ["Y", 0.1203, 0.1301, 0.7946], ["O", 0.7856, 0.4309, 0.8036], ["O", 0.7899, 0.7674, 0.9207], ["O", 0.2876, 0.662, 0.6468], ["B", 0.2424, 0.4394, 0.7583], ["B", 0.0986, 0.8206, 0.8086], ["O", 0.9992, 0.202, 0.9209], ["O", 0.4959, 0.98, 0.9658], ["Y", 0.1268, 0.8852, 0.8701], ["O", 0.3329, 0.3333, 0.688], ["O", 0.4446, 0.7852, 0.8208], ["O", 0.6244, 0.7216, 0.8377], ["O", 0.8475, 0.1711, 0.645], ["O", 0.7782, 0.9717, 0.7363], ["B", 0.3919, 0.42, 0.8283], ["O", 0.6354, 0.8063, 0.7886], ["O", 0.5221, 0.9145, 0.7075], ["O", 0.1251, 0.9404, 0.689], ["O", 0.3345, 0.2018, 0.6453], ["B", 0.4717, 0.6787, 0.8367], ["O", 0.1591, 0.3392, 0.9619], ["O", 0.9506, 0.4665, 0.9648], ["O", 0.3217, 0.21, 0.7716], ["O", 0.3841, 0.074, 0.717], ["O", 0.4151, 0.5815, 0.7007], ["O", 0.7524, 0.2228, 0.7043], ["O", 0.0151, 0.0281, 0.7519], ["B", 0.7579, 0.487, 0.659], ["O", 0.4912, 0.9982, 0.6479], ["B", 0.4527, 0.2905, 0.7848], ["Y", 0.8137, 0.9753, 0.9201], ["O", 0.8236, 0.0892, 0.8752], ["O", 0.7875, 0.326, 0.7565], ["O", 0.3801, 0.7168, 0.9626], ["Y", 0.9425, 0.3268, 0.8852], ["O", 0.5056, 0.9189, 0.7739], ["O", 0.0116, 0.9749, 0.6456], ["B", 0.8171, 0.339, 0.9546], ["O", 0.3298, 0.5841, 0.7625], ["O", 0.4206, 0.6431, 0.8678], ["O", 0.1206, 0.7304, 0.8263], ["O", 0.6816, 0.3339, 0.9654], ["O", 0.134, 0.9722, 0.9194], ["Y", 0.6314, 0.6335, 0.6791], ["B", 0.0233, 0.6691, 0.7609], ["B", 0.3301, 0.3304, 0.6553], ["O", 0.1271, 0.4491, 0.9176], ["O", 0.2047, 0.3368, 0.645], ["B", 0.5283, 0.8478, 0.7956], ["O", 0.6739, 0.6926, 0.7246], ["O", 0.4163, 0.4944, 0.9066], ["O", 0.1423, 0.6306, 0.6899], ["O", 0.6517, 0.8662, 0.9647], ["O", 0.2497, 0.3747, 0.7313], ["O", 0.7304, 0.5237, 0.9205], ["B", 0.7239, 0.3543, 0.7793], ["O", 0.3537, 0.1722, 0.9624], ["Y", 0.9041, 0.4489, 0.7157], ["Y", 0.2182, 0.1338, 0.7183], ["B", 0.9225, 0.048, 0.7308], ["O", 0.48, 0.3858, 0.8082], ["Y", 0.4895, 0.3651, 0.9336], ["O", 0.4674, 0.4479, 0.8576], ["O", 0.806, 0.6238, 0.6444], ["Y", 0.5843, 0.115, 0.738], ["O", 0.2451, 0.2946, 0.8321], ["O", 0.6939, 0.3588, 0.6442], ["O", 0.1086, 0.9446, 0.8199], ["O", 0.2284, 0.7867, 0.8999], ["O", 0.5125, 0.2106, 0.9054], ["B", 0.9204, 0.0567, 0.8621], ["B", 0.0912, 0.9243, 0.6601], ["O", 0.8476, 0.4849, 0.8786], ["Y", 0.5177, 0.7579, 0.7378], ["B", 0.6813, 0.7404, 0.8101], ["B", 0.3326, 0.4409, 0.7059], ["O", 0.4725, 0.4697, 0.6451], ["O", 0.1465, 0.3546, 0.7797], ["B", 0.0948, 0.3283, 0.9344], ["O", 0.6724, 0.8226, 0.6494], ["O", 0.9509, 0.9601, 0.8732], ["B", 0.5206, 0.8637, 0.9531], ["O", 0.0232, 0.515, 0.6451], ["O", 0.0595, 0.7938, 0.7783], ["Y", 0.3316, 0.8986, 0.6842], ["O", 0.1601, 0.8723, 0.9636], ["O", 0.3457, 0.0517, 0.8718], ["O", 0.1013, 0.4067, 0.8461], ["O", 0.8342, 0.6676, 0.9643], ["B", 0.1507, 0.5996, 0.6614], ["O", 0.5753, 0.2524, 0.8539], ["O", 0.8154, 0.3522, 0.9219], ["Y", 0.7537, 0.0475, 0.6831], ["B", 0.1194, 0.294, 0.8396], ["Y", 0.6897, 0.4707, 0.8401], ["B", 0.0964, 0.9428, 0.9477], ["Y", 0.3611, 0.9917, 0.9244], ["O", 0.1532, 0.8513, 0.6444], ["B", 0.7857, 0.6606, 0.9358], ["O", 0.0005, 0.1506, 0.8371], ["O", 0.7539, 0.5003, 0.6886], ["O", 0.0056, 0.9836, 0.9625], ["Y", 0.3239, 0.661, 0.9119], ["Y", 0.1918, 0.5747, 0.8042], ["O", 0.9222, 0.646, 0.7396], ["B", 0.4372, 0.5267, 0.8779], ["O", 0.3853, 0.5451, 0.8196], ["O", 0.9833, 0.1183, 0.7056], ["O", 0.5279, 0.8792, 0.9221], ["O", 0.7747, 0.6979, 0.8023], ["B", 0.4798, 0.1743, 0.8751], ["O", 0.5131, 0.5184, 0.9653], ["O", 0.8175, 0.2034, 0.9635], ["B", 0.7986, 0.4571, 0.9069], ["O", 0.0782, 0.5829, 0.7642], ["O", 0.5678, 0.2782, 0.7742], ["Y", 0.8414, 0.7845, 0.7565]]}, "structure_after_r2scan": {"lattice_angstrom": [[9.228, 5.328, 0.0], [-9.228, 5.328, 0.0], [0.0, 0.0, 44.977]], "sites_fractional": [["Si", 0.0043, 0.4989, 0.6083], ["Si", 0.1642, 0.8346, 0.6076], ["Si", 0.0005, 0.9943, 0.6093], ["Si", 0.1697, 0.3298, 0.6096], ["Si", 0.3272, 0.6648, 0.6098], ["Si", 0.3341, 0.1688, 0.609], ["Si", 0.4948, 0.4936, 0.6085], ["Si", 0.6673, 0.8309, 0.6117], ["Si", 0.4989, 0.9984, 0.6118], ["Si", 0.6704, 0.3324, 0.6079], ["Si", 0.8292, 0.657, 0.6072], ["Si", 0.8362, 0.1652, 0.6102], ["C", 0.1661, 0.6687, 0.5946], ["C", 0.3337, 0.0008, 0.596], ["C", 0.1648, 0.1623, 0.5949], ["C", 0.3321, 0.5003, 0.5953], ["C", 0.4993, 0.8307, 0.5975], ["C", 0.5021, 0.3321, 0.5946], ["C", 0.6637, 0.6629, 0.5962], ["C", 0.8336, 0.9959, 0.5964], ["C", 0.6666, 0.1635, 0.5962], ["C", 0.837, 0.4968, 0.594], ["C", 0.9951, 0.8271, 0.5947], ["C", 0.0034, 0.3321, 0.5959], ["Si", 0.1666, 0.6672, 0.553], ["Si", 0.334, 0.0007, 0.5537], ["Si", 0.1657, 0.1657, 0.5533], ["Si", 0.3331, 0.5005, 0.5534], ["Si", 0.5, 0.8328, 0.5544], ["Si", 0.5003, 0.3328, 0.553], ["Si", 0.6655, 0.6662, 0.5536], ["Si", 0.8333, 0.9991, 0.554], ["Si", 0.6662, 0.1656, 0.554], ["Si", 0.8344, 0.4994, 0.5526], ["Si", 0.9988, 0.8321, 0.5529], ["Si", 0.0008, 0.3329, 0.5537], ["C", 0.1667, 0.5, 0.5394], ["C", 0.3333, 0.8333, 0.5394], ["C", 0.1667, 1.0, 0.5394], ["C", 0.3333, 0.3333, 0.5394], ["C", 0.5, 0.6667, 0.5394], ["C", 0.5, 0.1667, 0.5394], ["C", 0.6667, 0.5, 0.5394], ["C", 0.8333, 0.8333, 0.5394], ["C", 0.6667, 1.0, 0.5394], ["C", 0.8333, 0.3333, 0.5394], ["C", 0.0, 0.6667, 0.5394], ["C", 0.0, 0.1667, 0.5394], ["Si", 0.1667, 0.5, 0.4973], ["Si", 0.3333, 0.8333, 0.4973], ["Si", 0.1667, 1.0, 0.4973], ["Si", 0.3333, 0.3333, 0.4973], ["Si", 0.5, 0.6667, 0.4973], ["Si", 0.5, 0.1667, 0.4973], ["Si", 0.6667, 0.5, 0.4973], ["Si", 0.8333, 0.8333, 0.4973], ["Si", 0.6667, 1.0, 0.4973], ["Si", 0.8333, 0.3333, 0.4973], ["Si", 0.0, 0.6667, 0.4973], ["Si", 0.0, 0.1667, 0.4973], ["C", 0.1667, 0.6667, 0.4833], ["C", 0.3333, 0.0, 0.4833], ["C", 0.1667, 0.1667, 0.4833], ["C", 0.3333, 0.5, 0.4833], ["C", 0.5, 0.8333, 0.4833], ["C", 0.5, 0.3333, 0.4833], ["C", 0.6667, 0.6667, 0.4833], ["C", 0.8333, 0.0, 0.4833], ["C", 0.6667, 0.1667, 0.4833], ["C", 0.8333, 0.5, 0.4833], ["C", 0.0, 0.8333, 0.4833], ["C", 0.0, 0.3333, 0.4833], ["Si", 0.1667, 0.6667, 0.4413], ["Si", 0.3333, 0.0, 0.4413], ["Si", 0.1667, 0.1667, 0.4413], ["Si", 0.3333, 0.5, 0.4413], ["Si", 0.5, 0.8333, 0.4413], ["Si", 0.5, 0.3333, 0.4413], ["Si", 0.6667, 0.6667, 0.4413], ["Si", 0.8333, 0.0, 0.4413], ["Si", 0.6667, 0.1667, 0.4413], ["Si", 0.8333, 0.5, 0.4413], ["Si", 0.0, 0.8333, 0.4413], ["Si", 0.0, 0.3333, 0.4413], ["C", 1.0, 0.5, 0.4275], ["C", 0.1667, 0.8333, 0.4275], ["C", 0.0, 0.0, 0.4275], ["C", 0.1667, 0.3333, 0.4275], ["C", 0.3333, 0.6667, 0.4275], ["C", 0.3333, 0.1667, 0.4275], ["C", 0.5, 0.5, 0.4275], ["C", 0.6667, 0.8333, 0.4275], ["C", 0.5, 1.0, 0.4275], ["C", 0.6667, 0.3333, 0.4275], ["C", 0.8333, 0.6667, 0.4275], ["C", 0.8333, 0.1667, 0.4275], ["Si", 1.0, 0.5, 0.3854], ["Si", 0.1667, 0.8333, 0.3854], ["Si", 0.0, 0.0, 0.3854], ["Si", 0.1667, 0.3333, 0.3854], ["Si", 0.3333, 0.6667, 0.3854], ["Si", 0.3333, 0.1667, 0.3854], ["Si", 0.5, 0.5, 0.3854], ["Si", 0.6667, 0.8333, 0.3854], ["Si", 0.5, 1.0, 0.3854], ["Si", 0.6667, 0.3333, 0.3854], ["Si", 0.8333, 0.6667, 0.3854], ["Si", 0.8333, 0.1667, 0.3854], ["C", 0.1667, 0.6667, 0.3713], ["C", 0.3333, 0.0, 0.3713], ["C", 0.1667, 0.1667, 0.3713], ["C", 0.3333, 0.5, 0.3713], ["C", 0.5, 0.8333, 0.3713], ["C", 0.5, 0.3333, 0.3713], ["C", 0.6667, 0.6667, 0.3713], ["C", 0.8333, 0.0, 0.3713], ["C", 0.6667, 0.1667, 0.3713], ["C", 0.8333, 0.5, 0.3713], ["C", 0.0, 0.8333, 0.3713], ["C", 0.0, 0.3333, 0.3713], ["H", 0.1667, 0.6667, 0.3476], ["H", 0.3333, 0.0, 0.3476], ["H", 0.1667, 0.1667, 0.3476], ["H", 0.3333, 0.5, 0.3476], ["H", 0.5, 0.8333, 0.3476], ["H", 0.5, 0.3333, 0.3476], ["H", 0.6667, 0.6667, 0.3476], ["H", 0.8333, 0.0, 0.3476], ["H", 0.6667, 0.1667, 0.3476], ["H", 0.8333, 0.5, 0.3476], ["H", 0.0, 0.8333, 0.3476], ["H", 0.0, 0.3333, 0.3476], ["Si", 0.9925, 0.4959, 0.9997], ["Si", 0.1645, 0.8387, 0.0], ["Si", 0.0019, 0.9987, 0.9995], ["Si", 0.1649, 0.335, 0.9985], ["Si", 0.3391, 0.6726, 0.9989], ["Si", 0.3377, 0.1686, 0.9987], ["Si", 0.5024, 0.5049, 0.0001], ["Si", 0.6646, 0.8375, 0.0016], ["Si", 0.4984, 0.9986, 0.0022], ["Si", 0.6672, 0.3341, 0.0016], ["Si", 0.8314, 0.6664, 0.0002], ["Si", 0.8306, 0.1725, 0.9996], ["C", 0.1655, 0.6679, 0.0106], ["C", 0.3325, 0.001, 0.0142], ["C", 0.1681, 0.1682, 0.0121], ["C", 0.332, 0.502, 0.0127], ["C", 0.4991, 0.8338, 0.0161], ["C", 0.5006, 0.3355, 0.0139], ["C", 0.6683, 0.6719, 0.0141], ["C", 0.8364, 0.0049, 0.0121], ["C", 0.6644, 0.1661, 0.0151], ["C", 0.8321, 0.5022, 0.0151], ["C", 0.9979, 0.8329, 0.0144], ["C", 0.0001, 0.3341, 0.014], ["Si", 0.1664, 0.6666, 0.055], ["Si", 0.3331, 0.0004, 0.056], ["Si", 0.1671, 0.167, 0.0551], ["Si", 0.3328, 0.5004, 0.0553], ["Si", 0.4995, 0.8327, 0.0569], ["Si", 0.4999, 0.3333, 0.0558], ["Si", 0.6671, 0.6675, 0.056], ["Si", 0.8345, 0.0014, 0.0555], ["Si", 0.6663, 0.1664, 0.0565], ["Si", 0.833, 0.5005, 0.0563], ["Si", 0.9995, 0.8331, 0.0561], ["Si", 0.0, 0.3332, 0.0558], ["C", 0.1667, 0.5, 0.0699], ["C", 0.3333, 0.8333, 0.0699], ["C", 0.1667, 1.0, 0.0699], ["C", 0.3333, 0.3333, 0.0699], ["C", 0.5, 0.6667, 0.0699], ["C", 0.5, 0.1667, 0.0699], ["C", 0.6667, 0.5, 0.0699], ["C", 0.8333, 0.8333, 0.0699], ["C", 0.6667, 1.0, 0.0699], ["C", 0.8333, 0.3333, 0.0699], ["C", 0.0, 0.6667, 0.0699], ["C", 0.0, 0.1667, 0.0699], ["Si", 0.1667, 0.5, 0.112], ["Si", 0.3333, 0.8333, 0.112], ["Si", 0.1667, 1.0, 0.112], ["Si", 0.3333, 0.3333, 0.112], ["Si", 0.5, 0.6667, 0.112], ["Si", 0.5, 0.1667, 0.112], ["Si", 0.6667, 0.5, 0.112], ["Si", 0.8333, 0.8333, 0.112], ["Si", 0.6667, 1.0, 0.112], ["Si", 0.8333, 0.3333, 0.112], ["Si", 0.0, 0.6667, 0.112], ["Si", 0.0, 0.1667, 0.112], ["C", 0.1667, 0.6667, 0.126], ["C", 0.3333, 0.0, 0.126], ["C", 0.1667, 0.1667, 0.126], ["C", 0.3333, 0.5, 0.126], ["C", 0.5, 0.8333, 0.126], ["C", 0.5, 0.3333, 0.126], ["C", 0.6667, 0.6667, 0.126], ["C", 0.8333, 0.0, 0.126], ["C", 0.6667, 0.1667, 0.126], ["C", 0.8333, 0.5, 0.126], ["C", 0.0, 0.8333, 0.126], ["C", 0.0, 0.3333, 0.126], ["Si", 0.1667, 0.6667, 0.168], ["Si", 0.3333, 0.0, 0.168], ["Si", 0.1667, 0.1667, 0.168], ["Si", 0.3333, 0.5, 0.168], ["Si", 0.5, 0.8333, 0.168], ["Si", 0.5, 0.3333, 0.168], ["Si", 0.6667, 0.6667, 0.168], ["Si", 0.8333, 0.0, 0.168], ["Si", 0.6667, 0.1667, 0.168], ["Si", 0.8333, 0.5, 0.168], ["Si", 0.0, 0.8333, 0.168], ["Si", 0.0, 0.3333, 0.168], ["C", 1.0, 0.5, 0.1818], ["C", 0.1667, 0.8333, 0.1818], ["C", 0.0, 0.0, 0.1818], ["C", 0.1667, 0.3333, 0.1818], ["C", 0.3333, 0.6667, 0.1818], ["C", 0.3333, 0.1667, 0.1818], ["C", 0.5, 0.5, 0.1818], ["C", 0.6667, 0.8333, 0.1818], ["C", 0.5, 1.0, 0.1818], ["C", 0.6667, 0.3333, 0.1818], ["C", 0.8333, 0.6667, 0.1818], ["C", 0.8333, 0.1667, 0.1818], ["Si", 1.0, 0.5, 0.2239], ["Si", 0.1667, 0.8333, 0.2239], ["Si", 0.0, 0.0, 0.2239], ["Si", 0.1667, 0.3333, 0.2239], ["Si", 0.3333, 0.6667, 0.2239], ["Si", 0.3333, 0.1667, 0.2239], ["Si", 0.5, 0.5, 0.2239], ["Si", 0.6667, 0.8333, 0.2239], ["Si", 0.5, 1.0, 0.2239], ["Si", 0.6667, 0.3333, 0.2239], ["Si", 0.8333, 0.6667, 0.2239], ["Si", 0.8333, 0.1667, 0.2239], ["C", 0.1667, 0.6667, 0.2379], ["C", 0.3333, 0.0, 0.2379], ["C", 0.1667, 0.1667, 0.2379], ["C", 0.3333, 0.5, 0.2379], ["C", 0.5, 0.8333, 0.2379], ["C", 0.5, 0.3333, 0.2379], ["C", 0.6667, 0.6667, 0.2379], ["C", 0.8333, 0.0, 0.2379], ["C", 0.6667, 0.1667, 0.2379], ["C", 0.8333, 0.5, 0.2379], ["C", 0.0, 0.8333, 0.2379], ["C", 0.0, 0.3333, 0.2379], ["H", 0.1667, 0.6667, 0.2617], ["H", 0.3333, 0.0, 0.2617], ["H", 0.1667, 0.1667, 0.2617], ["H", 0.3333, 0.5, 0.2617], ["H", 0.5, 0.8333, 0.2617], ["H", 0.5, 0.3333, 0.2617], ["H", 0.6667, 0.6667, 0.2617], ["H", 0.8333, 0.0, 0.2617], ["H", 0.6667, 0.1667, 0.2617], ["H", 0.8333, 0.5, 0.2617], ["H", 0.0, 0.8333, 0.2617], ["H", 0.0, 0.3333, 0.2617], ["Y", 0.1177, 0.1154, 0.7962], ["O", 0.7858, 0.4069, 0.804], ["O", 0.7855, 0.7644, 0.9209], ["O", 0.2899, 0.6586, 0.6464], ["B", 0.2623, 0.4294, 0.7604], ["B", 0.1204, 0.8128, 0.8066], ["O", 0.0019, 0.1957, 0.9216], ["O", 0.4923, 0.9725, 0.9658], ["Y", 0.1379, 0.8729, 0.8682], ["O", 0.3311, 0.3208, 0.6881], ["O", 0.466, 0.7654, 0.8224], ["O", 0.6416, 0.6843, 0.8346], ["O", 0.8479, 0.1658, 0.6453], ["O", 0.7789, 0.0142, 0.7406], ["B", 0.3973, 0.3939, 0.8304], ["O", 0.6511, 0.796, 0.7881], ["O", 0.5256, 0.8997, 0.707], ["O", 0.1218, 0.9323, 0.6896], ["O", 0.3349, 0.1978, 0.6449], ["B", 0.4923, 0.6558, 0.8369], ["O", 0.1617, 0.3389, 0.9621], ["O", 0.9519, 0.4607, 0.9646], ["O", 0.32, 0.1843, 0.7733], ["O", 0.3869, 0.06, 0.7176], ["O", 0.439, 0.5685, 0.7042], ["O", 0.7452, 0.2118, 0.7017], ["O", 0.0058, 0.0178, 0.7532], ["B", 0.7601, 0.4864, 0.6587], ["O", 0.4885, 0.9922, 0.6476], ["B", 0.4521, 0.262, 0.7862], ["Y", 0.8074, 0.972, 0.9252], ["O", 0.8302, 0.0609, 0.8781], ["O", 0.7898, 0.3247, 0.7542], ["O", 0.3782, 0.7099, 0.9624], ["Y", 0.9448, 0.3089, 0.8848], ["O", 0.5075, 0.8974, 0.7755], ["O", 0.0139, 0.9729, 0.6459], ["B", 0.8201, 0.3339, 0.9543], ["O", 0.3531, 0.5732, 0.7643], ["O", 0.4508, 0.6325, 0.8685], ["O", 0.1397, 0.7221, 0.8247], ["O", 0.6841, 0.3303, 0.9651], ["O", 0.1324, 0.9606, 0.9188], ["Y", 0.6423, 0.6405, 0.6771], ["B", 0.0487, 0.6554, 0.7604], ["B", 0.33, 0.3248, 0.6553], ["O", 0.1308, 0.4417, 0.9166], ["O", 0.2056, 0.3336, 0.6452], ["B", 0.5408, 0.8302, 0.7964], ["O", 0.7202, 0.7451, 0.7188], ["O", 0.4173, 0.4744, 0.9077], ["O", 0.1472, 0.6198, 0.6899], ["O", 0.6481, 0.8598, 0.9655], ["O", 0.2677, 0.362, 0.7335], ["O", 0.7438, 0.5246, 0.9195], ["B", 0.7259, 0.3387, 0.7789], ["O", 0.3534, 0.1663, 0.9626], ["Y", 0.9036, 0.4318, 0.712], ["Y", 0.2219, 0.1211, 0.7198], ["B", 0.9173, 0.055, 0.7335], ["O", 0.4811, 0.3546, 0.8102], ["Y", 0.5011, 0.3556, 0.9352], ["O", 0.4738, 0.4223, 0.8596], ["O", 0.8083, 0.6232, 0.6441], ["Y", 0.5955, 0.1018, 0.7382], ["O", 0.2485, 0.2733, 0.8344], ["O", 0.6947, 0.3583, 0.6442], ["O", 0.1266, 0.9345, 0.8177], ["O", 0.2341, 0.7732, 0.8993], ["O", 0.5135, 0.1964, 0.9066], ["B", 0.926, 0.0349, 0.8625], ["B", 0.0922, 0.9204, 0.6603], ["O", 0.8621, 0.4809, 0.8783], ["Y", 0.5352, 0.7559, 0.7385], ["B", 0.6979, 0.7207, 0.8068], ["B", 0.3474, 0.4279, 0.7079], ["O", 0.473, 0.4673, 0.6454], ["O", 0.1642, 0.3454, 0.7814], ["B", 0.0986, 0.3242, 0.9345], ["O", 0.6741, 0.8233, 0.6484], ["O", 0.9636, 0.9366, 0.8668], ["B", 0.5156, 0.8546, 0.9537], ["O", 0.0242, 0.5119, 0.6452], ["O", 0.0868, 0.7865, 0.776], ["Y", 0.3367, 0.8905, 0.684], ["O", 0.1596, 0.8672, 0.9635], ["O", 0.3564, 0.0407, 0.8715], ["O", 0.1197, 0.4022, 0.8483], ["O", 0.8365, 0.6655, 0.964], ["B", 0.1536, 0.5933, 0.661], ["O", 0.5954, 0.2366, 0.8562], ["O", 0.8195, 0.345, 0.9215], ["Y", 0.7596, 0.0368, 0.683], ["B", 0.1284, 0.2838, 0.8417], ["Y", 0.6959, 0.4523, 0.8408], ["B", 0.096, 0.9367, 0.9473], ["Y", 0.3573, 0.9773, 0.9247], ["O", 0.155, 0.849, 0.6447], ["B", 0.7895, 0.6593, 0.9353], ["O", 0.0013, 0.1476, 0.8388], ["O", 0.7595, 0.501, 0.6884], ["O", 0.0058, 0.9797, 0.9621], ["Y", 0.3332, 0.6504, 0.9111], ["Y", 0.2145, 0.5672, 0.806], ["O", 0.9499, 0.631, 0.7382], ["B", 0.4492, 0.5079, 0.8793], ["O", 0.3957, 0.5214, 0.8213], ["O", 0.9826, 0.112, 0.7074], ["O", 0.5276, 0.8713, 0.9226], ["O", 0.7923, 0.6847, 0.7963], ["B", 0.4905, 0.1607, 0.8762], ["O", 0.5161, 0.514, 0.965], ["O", 0.8176, 0.1958, 0.9633], ["B", 0.8113, 0.4553, 0.9066], ["O", 0.0997, 0.5688, 0.7663], ["O", 0.5682, 0.2543, 0.7746], ["Y", 0.874, 0.7729, 0.7521]]}, "definitions": "The barrier for holes is the channel's valence edge less the insulator's, and that for electrons is the insulator's conduction edge less the channel's. By our own rule, the glass's valence edge passes over one filled level for every 20 anions, which in oxides usually puts it 0.2 to 0.7 eV under the highest, and with nitrogen can put it further. Its conduction edge passes over up to as many empty levels that are spread over fewer than ten atoms.", "run_times": ["r²SCAN and HSE06 on the channel's crystal (8 atoms): 8 s on 16 vCPUs (Intel Xeon).", "melt, quench and vibrations of the glass with PET-MAD, 6 runs (120 atoms): 2,183 to 2,695 s each on 4 vCPUs (AMD EPYC).", "r²SCAN relaxation of the glass in the DFT code, 6 runs (120 atoms): 312 to 987 s each on 16 vCPUs (Intel Xeon).", "levels of the glass in the DFT code, once with HSE06 and twice with dielectric-dependent PBE0, 6 runs (120 atoms): 339 to 738 s each on 16 vCPUs (Intel Xeon).", "melt and quench of the insulator on the channel with PET-MAD, 10 runs (285 atoms): 824 to 1,957 s each on 16 vCPUs (AMD EPYC, Intel Xeon).", "r²SCAN relaxation of the stack in the DFT code, 10 runs (381 atoms): 216 to 492 s each on 16 vCPUs (Intel Xeon)."]}